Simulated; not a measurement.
{"title": "Selective deposition: the packing of a layer of IiPr [1,3-diisopropylimidazol-2-ylidene] on bare Cu(111)", "series": [{"series": "Selective deposition: a layer of IiPr [1,3-diisopropylimidazol-2-ylidene] on each surface", "what_changes": "the surface"}, {"series": "Selective deposition: a layer of each inhibitor on bare Cu(111)", "what_changes": "the inhibitor"}], "layer": "a layer of whole IiPr molecules", "equation": "IiPr → IiPr*", "notation": "A star marks what is bound to the surface.", "method": {"slab": "The slab was cut from the bulk crystal, with 4 atomic layers. The lowest 2 are held at the bulk's places. Its pattern was then repeated in a wider cell. For this record DFT relaxed all but the 54 held atoms of the slab's 108 (Cu₁₀₈), in a periodic cell of 13.08 by 13.08 Å at 120° (1.48 nm²) that is 25 Å high.", "dft": "Plane-wave PAW DFT, with a cutoff of 510 eV (around which the plane waves fade out), a 2×2 mesh of k-points shifted from Γ by 0.5 and 0.5 of a step, Gaussian smearing of 0.2 eV and a dipole correction. Each gas is one molecule in a box, at the same cutoff. Structures were converged on r²SCAN+rVV10's own forces, nearly always to 0.04 eV/Å, and to 0.1 unless a doubt says otherwise, by our optimiser, in which a learned potential only chooses the next point. Each energy is then a single point with a search for lower electronic states, magnetic ones included. The values in optB88-vdW, rev-vdW-DF2 and RPBE are such single points on r²SCAN+rVV10's structures, and not those methods' own minima or saddles. RPBE has no dispersion term, so can put a state that dispersion binds, as it does a large adsorbed molecule, far too high.", "form": "Its form is the adsorbed molecule's, with no further reaction. Our rule on r²SCAN+rVV10's rates picked it as the likeliest to last, of the forms that were calculated.", "search": "Molecules were added one at a time, from 309 starts in all, which the potential PET-MAD (PET-MAD-S 1.6, learned from r²SCAN without spin), with D3(BJ) added, relaxed and ranked. The molecules could change their sites, and evenly spaced starts were tried too. The best were also annealed from 450 K with a second learned potential. At each listed coverage DFT took a few steps from the best few of each search, and relaxed the lowest. A lower packing may exist."}, "known_errors": ["This method's transition states missed our check against measurements: r²SCAN+rVV10 put 18 of 19, mostly of small molecules on silicon and metals, lower against the gas than experiments do, and was off by 0.38 eV on average (76% of their mean size, or 3.7 decades in a rate at 250 °C), and rev-vdW-DF2 by 0.30 eV (59%). A second check judged r²SCAN+rVV10's mean errors by pass marks that we fixed beforehand. Its measurements are mostly of small molecules, and its desorptions mostly of weakly bound ones, near 200 K. The 55 free-energy barriers to desorption from metals were 22% off, mostly too high, which passes, but is no better than guessing one value for all (rev-vdW-DF2 was 30% off, mostly too low, and misses). Without Au and Ag r²SCAN+rVV10's error is 32%, which would miss. The 31 on bare oxides and graphite were 18% off, which passes (rev-vdW-DF2 was 29% off, and misses). The 20 prefactors of desorption were 1.5 decades off, mostly too high, which only just passes, but is no better than guessing one value for all. The 16 free-energy barriers to a first reaction on metals were 26% off, mostly too low, which misses (rev-vdW-DF2 was 26% off, mostly too low, and misses). The 14 free-energy barriers to a layer's decomposition on metals were 51% off, mostly too high, which misses, and is no better than guessing one value for all (rev-vdW-DF2 was 50% off, and misses). The worst was four times too high, in a perfect layer that left its fragments no free site, and 3 more layers gave no value. The 10 chances that a precursor reacts at a collision were 4.2 decades off, too high in 8, which misses, and is no better than guessing one value for all (rev-vdW-DF2 was 4.0 decades off, too high in 8, and misses). About half of those references are our estimates from the dose that saturates a face, whereas the calculation is for its best site. The 12 chances that H₂ or CH₄ reacts at a collision with a metal were 1.6 decades off, too high in 12, which passes (rev-vdW-DF2 was 1.0 decades off, too high in 10, and passes). The 43 full layers' densities were 27% off, which misses. On metals the outcome was right for 42 of 43 molecules that react on heating, and 18 of 27 that leave whole, which misses. Another 5 of its slowest cases hadn't ended. No rate was checked for a precursor of Mo, Ru or Hf, on a native oxide, or for any precursor on a layer.", "Of 30 random early layers that were searched again, twice as hard and from another seed, 28 (nine on conductors) were compared in r²SCAN+rVV10, as the other two had since been given another form. The full layer's count changed in 10 (36%), by one molecule in seven and by two in three, so its density is rough. At the same coverage the mean energy of adding moved by 0.05 eV on average (4% of its mean size), either way. The first molecule's moved by over 0.1 eV in five, and by 0.69 eV (32%) at most.", "Every molecule takes one form, that of the first on the clean face, and counts only if it lies about as close to the face as that. Later reactions, such as further bonds to the face or cross-links, are left out, as are the barriers to adding each molecule. The cell holds a whole number of molecules, so the density comes in steps of 0.67 per nm². A real layer has disorder and gaps that so small a cell can't show.", "Energies are electronic ones, extrapolated to no smearing, with no zero-point, thermal or entropy terms and no spin–orbit coupling. They hold for this slab and coverage, and the slab's size wasn't varied for this case.", "These are calculated steps on ideal slabs, and no forecast of whether or where a film grows, even where the methods agree. A rule that we built on such steps called 22 of 50 published cases of selective deposition rightly (44%), where always saying “no selectivity” gets 25."], "coverages": {"about": "An energy of adding is the equation's, for each molecule that was added since the row before, and is negative where that is favourable. Heights are those of each molecule's top atom above the clean face's four highest heavy atoms. The hidden share and the widest opening (a circle's diameter) are of the molecules' van der Waals spheres, seen from straight above. The spacing is the mean distance to the nearest molecule's foot. Charges are Bader's, for each molecule's largest fragment. All but the energies are r²SCAN+rVV10's.", "in_order": [{"molecules": 0, "per_nm2": 0.0, "dipole_e_Å": 0.01, "work_function_eV": 4.94}, {"molecules": 1, "per_nm2": 0.7, "energy_of_adding_eV": {"r²SCAN+rVV10": -2.29, "rev-vdW-DF2": -1.96, "optB88-vdW": -2.12, "RPBE": -0.34}, "bonds_to_the_face": {"C–Cu": {"for_each_molecule": 1.0, "mean_Å": 2.0}}, "heights_Å": [5.4], "spacing_Å": 13.1, "hidden_share": 0.36, "widest_opening_Å": 7.1, "charge_e": 0.12, "dipole_e_Å": 1.18, "work_function_eV": 3.52}, {"molecules": 2, "per_nm2": 1.3, "is": "the full layer", "bonds_to_the_face": {"C–Cu": {"for_each_molecule": 1.0, "mean_Å": 2.01}}, "heights_Å": [5.4, 5.4], "spacing_Å": 6.5, "hidden_share": 0.72, "widest_opening_Å": 2.8, "charge_e": 0.04, "dipole_e_Å": 1.85, "work_function_eV": 2.71}, {"molecules": 3, "per_nm2": 2.0, "is": "one more than the full layer", "bonds_to_the_face": {"C–Cu": {"for_each_molecule": 1.0, "mean_Å": 2.03}}, "heights_Å": [5.6, 5.6, 5.6], "spacing_Å": 6.5, "hidden_share": 0.94, "widest_opening_Å": 2.3, "charge_e": 0.01, "dipole_e_Å": 2.39, "work_function_eV": 2.06}]}, "full_layer": {"criterion": "By our own criterion the layer is full once further molecules would each gain over 0.5 eV less than the first, on average. That is the least limit that we use.", "molecules": 2, "per_nm2": 1.3, "count_by_each_method_among_the_listed_coverages": {"r²SCAN+rVV10": 2, "rev-vdW-DF2": 2, "optB88-vdW": 2, "RPBE": 2}}, "values": [{"quantity": "the energy of adding the first molecule", "eV": {"r²SCAN+rVV10": -2.29, "rev-vdW-DF2": -1.96, "optB88-vdW": -2.12, "RPBE": -0.34}, "agreement": "The slab's 3 methods with dispersion agree on the sign, and span 0.33 eV, or 14% of r²SCAN+rVV10's value. RPBE, without dispersion, has the same sign as r²SCAN+rVV10."}, {"quantity": "the mean energy of adding a molecule, up to the full layer", "eV": {"r²SCAN+rVV10": -2.21, "rev-vdW-DF2": -1.89, "optB88-vdW": -2.09, "RPBE": -0.12}, "agreement": "The slab's 3 methods with dispersion agree on the sign, and span 0.32 eV, or 14% of r²SCAN+rVV10's value. RPBE, without dispersion, has the same sign as r²SCAN+rVV10."}], "desorption": {"about": "Rates are by transition-state theory, from each named method's energies on r²SCAN+rVV10's structures, with a value for each temperature. The spread is the range of the methods' logarithms. rev-vdW-DF2 and optB88-vdW are close kin, so their agreement shows little. Gases are ideal, with their translation, rigid rotation, symmetry number and spin. Calculated vibrations are r²SCAN+rVV10's harmonic ones, of the whole molecule and of the surface's light atoms that it engages. A small imaginary one counts as real, and any under 50 cm⁻¹ is raised to that. Every site is taken to cover 0.2 nm², to match the calculated one, to ignore its neighbours and to trap each molecule that strikes it while it's empty. Desorption follows from that by detailed balance. “At once” marks a constant over kT/h, about 10¹³ s⁻¹, where this theory fails and no spread is given. Tunnelling, other conformers and a weakly bound molecule's free gliding are left out, so the spread isn't the whole error. These are single steps on an ideal face, and not rates of growth. The rates below, of a molecule alone and from the full layer, both take the vibrations of a lone molecule on the clean face.", "celsius": [150, 250, 350, 450], "log10_per_second_alone": {"r²SCAN+rVV10": [-8.6, -3.5, -0.1, 2.4], "rev-vdW-DF2": [-4.7, -0.3, 2.6, 4.7], "optB88-vdW": [-6.6, -1.9, 1.3, 3.5], "spread": [3.9, 3.2, 2.7, 2.3]}}, "notes": ["On a 3×3 mesh of k-points, r²SCAN+rVV10 moves the first molecule's energy by +0.00 eV (0%).", "On a 3×3 mesh of k-points, r²SCAN+rVV10 moves the full layer's mean energy by +0.00 eV (0%)."], "structure": {"about": "The full layer as r²SCAN+rVV10 relaxed it, in Å, without the hydrogens on carbon. The vacuum lies along +z.", "cell_in_the_plane": [[13.08, 0.0], [-6.54, 11.33]], "molecules": ["C 6.79 -0.82 15.57; C 8.23 -0.78 15.10; C 9.06 -1.95 15.59; N 8.87 0.49 15.45; C 9.48 1.36 14.58; N 9.99 2.32 15.42; C 10.87 3.43 15.06; C 10.34 4.77 15.55; C 12.29 3.15 15.53; C 9.69 2.05 16.74; C 8.99 0.90 16.75", "C 4.42 5.58 15.52; C 5.84 5.32 15.06; C 6.39 3.99 15.54; N 6.72 6.44 15.42; C 7.22 7.41 14.58; N 7.82 8.28 15.45; C 8.45 9.55 15.10; C 7.61 10.72 15.59; C 9.89 9.60 15.58; C 7.70 7.87 16.76; C 7.00 6.71 16.74"], "atoms_of_the_face_that_they_are_bonded_to": "Cu 9.47 1.27 12.58; Cu 7.23 7.51 12.58"}, "run_times": ["search for a layer's packing with the learned potential PET-MAD and D3(BJ), 4 runs (135 to 216 atoms): 439 to 846 s each on 32 vCPUs (AMD EPYC).", "r²SCAN+rVV10 relaxation, with the learned potential PET-MAD choosing the steps, 3 runs (108 to 135 atoms): 65 to 418 s each on 16 vCPUs (AMD EPYC, Intel Xeon).", "r²SCAN+rVV10 single point, with a search for lower electronic states, 6 runs (108 to 189 atoms): 774 to 2,143 s each on 16 vCPUs (AMD EPYC, Intel Xeon).", "anneals by molecular dynamics, and relaxations with a learned potential, and not DFT, 3 runs (135 to 189 atoms): 134 to 161 s each on one shared H100.", "r²SCAN+rVV10 start of a relaxation, with the learned potential PET-MAD choosing the steps, 13 runs (135 to 189 atoms): 182 to 1,257 s each on 16 vCPUs (AMD EPYC, Intel Xeon).", "r²SCAN+rVV10 relaxation of a molecule in the DFT code, with the learned potential PET-MAD choosing the steps (27 atoms): 125 s on 8 vCPUs (Intel Xeon).", "r²SCAN+rVV10 single point of a molecule in the DFT code, with a search for lower electronic states (27 atoms): 37 s on 8 vCPUs (AMD EPYC).", "search for a layer's weakest molecule with the learned potential PET-MAD and D3(BJ) (162 atoms): 33 s on 16 vCPUs (AMD EPYC).", "rev-vdW-DF2 single point, with a search for lower electronic states, 5 runs (108 to 189 atoms): 336 to 818 s each on 16 vCPUs (AMD EPYC, Intel Xeon).", "optB88-vdW single point, with a search for lower electronic states, 5 runs (108 to 189 atoms): 463 to 1,433 s each on 16 vCPUs (AMD EPYC, Intel Xeon).", "RPBE single point, with a search for lower electronic states, 5 runs (108 to 189 atoms): 483 to 1,614 s each on 16 vCPUs (AMD EPYC, Intel Xeon).", "rev-vdW-DF2 single point of a molecule in the DFT code, with a search for lower electronic states (27 atoms): 63 s on 8 vCPUs (Intel Xeon).", "optB88-vdW single point of a molecule in the DFT code, with a search for lower electronic states (27 atoms): 62 s on 8 vCPUs (Intel Xeon).", "RPBE single point of a molecule in the DFT code, with a search for lower electronic states (27 atoms): 38 s on 8 vCPUs (Intel Xeon).", "r²SCAN+rVV10 single point, with a search for lower electronic states, 3 runs (108 to 162 atoms): 589 to 2,139 s each on 32 vCPUs (AMD EPYC, Intel Xeon)."]}